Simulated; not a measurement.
{"formula": "Ba2CdBr6", "space_group": "P2_1/c", "property": "electric field gradients and quadrupole couplings", "method": {"name": "r²SCAN+rVV10", "program": "dft", "known_error": "In our tests on 74 crystals, 83 quadrupole couplings of various elements lay typically 10% from the measured ones, and within 25% four times in five, though small ones can be far off."}, "notes": ["The gradients are for atoms at rest. Vzz is the tensor's principal value of largest size. A coupling is the size of eQVzz/h, for the isotope's tabulated quadrupole moment Q (Stone, IAEA, INDC(NDS)-0833, 2021). A site's number counts its element's sites in the structure's order.", "The remaining notes are on the crystal's structure and ground state.", "The gap of a halide in r²SCAN+rVV10 is typically 25 to 35% too narrow, by our tests."], "caution": "Some of these results are doubtful; see the notes after them.", "structure": {"cell": {"a": 6.917, "b": 8.416, "c": 12.11, "beta": 123.46}, "sites": [["Ba", "4e", 0.2902, 0.1101, 0.7428], ["Cd", "2a", 0, 0, 0], ["Br", "4e", 0.1616, 0.0218, 0.2604], ["Br", "4e", 0.2097, 0.696, 0.0512], ["Br", "4e", 0.3875, 0.1686, 0.0509]], "relaxed_in": "r²SCAN+rVV10", "starting_structure": "a calculated one from the Alexandria database"}, "values": {"sites": {"Ba": {"Vzz_1e21_V_per_m2": 3.56, "asymmetry": 0.94, "isotope": "137Ba", "quadrupole_coupling_size_MHz": 20.3, "highest_NQR_line_MHz": 11.6}, "Cd": {"Vzz_1e21_V_per_m2": 4.78, "asymmetry": 1.0}, "Br1": {"Vzz_1e21_V_per_m2": 11.7, "asymmetry": 0.49, "Vzz_axis": "towards a neighbouring Cd", "isotope": "79Br", "quadrupole_coupling_size_MHz": 87.2, "highest_NQR_line_MHz": 45.3}, "Br2": {"Vzz_1e21_V_per_m2": -12.7, "asymmetry": 0.85, "Vzz_axis": "at 76° to its shortest bond (to Cd)", "isotope": "79Br", "quadrupole_coupling_size_MHz": 94.7, "highest_NQR_line_MHz": 52.8}, "Br3": {"Vzz_1e21_V_per_m2": 8.32, "asymmetry": 0.58, "Vzz_axis": "towards a neighbouring Cd", "isotope": "79Br", "quadrupole_coupling_size_MHz": 62.1, "highest_NQR_line_MHz": 32.7}}}, "ground_state": {"method": "r²SCAN+rVV10", "program": "dft", "energy_above_hull_meV_per_atom": 10, "magnetic_order": "none"}, "notes_on_the_results": {"notes": ["By Löwdin's projections, Br1's p orbital along the axis of Vzz holds 1.80 electrons, and the two across it 1.85 each on average; Br2's p orbital along the axis of Vzz holds 1.90 electrons, and the two across it 1.81 each on average; Br3's p orbital along the axis of Vzz holds 1.82 electrons, and the two across it 1.83 each on average. These counts move charge from anions to cations, so they compare only between sites with like neighbours, and to about 0.03 electron. In our tests an imbalance of under 0.2 electron followed the gradient poorly.", "Where the asymmetry is near 1, Vzz's sign and axis say little."]}, "run_times": {"this_property": ["r²SCAN+rVV10 single point with electric field gradients (18 atoms, 72 k-points): 20 s on 16 vCPUs (Intel Xeon).", "r²SCAN+rVV10 single point (18 atoms, 72 k-points): 19 s on 16 vCPUs (Intel Xeon).", "Together these used 10 vCPU-minutes."]}}